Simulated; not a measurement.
{"material": "amorphous In₁₃S₆₆Te₂₁", "family": "infrared chalcogenide glasses", "design": {"base": "S", "second": "Te", "second_percent": 21, "third": "In", "third_percent": 13, "fourth": null, "fourth_percent": 0}, "nominal_atomic_percent": {"In": 13.0, "S": 66.0, "Te": 21.0}, "method": "A learned potential (a NEP) made 4 melts of about 100 atoms at 1400 K. The DFT code then cooled them on r²SCAN+rVV10's own forces, from 1200 to 300 K at 14 K/ps under 0.3 GPa, at Γ, with large-core PAW datasets, a cutoff of 300 eV, a smearing of 0.15 eV, steps of 7 fs and a loose convergence of the electrons. It then relaxed the atoms and the volume at 0 K, with its usual datasets. The load was chosen to bring six trial glasses near their measured densities when a learned potential cooled them. So fast a quench leaves more disorder than a real glass has, and the composition may really crystallise or unmix. The DFT code calculated the cells in r²SCAN+rVV10 at Γ, without spin. A cell counts as relaxed if no force is over 0.15 eV/Å. A learned potential proposes how the ions follow a strain or a field, and directions in which it slides are pinned. That can leave one cell's modulus a fifth too high. The moduli are Voigt's averages, an upper bound. Neighbours are counted within 0.4 Å of the sum of their covalent radii but not across four-membered rings, and their means are over the atoms. The mean bond length averages each kind of bond's median. The formation energy is from the elements' crystals, in the same build and at the same cutoff but on their own k-meshes, with no correction. The electrons' responses are plain r²SCAN's. ε∞ and the Born charges are by perturbation theory, on a shifted 2×2×2 mesh. The spectrum is the DFT code's, of independent electrons on a 2×2×2 mesh, with the empty bands raised by HSE06's shift. Tauc's line is fitted where α is 100,000 to 400,000 per cm. The index is at 1550 nm, from that spectrum alone. The index leaves out the defects' absorption, below the Tauc gap or under 0.25 eV in r²SCAN. From that cut up to the foot of the range of Tauc's fit, or to 0.2 eV above the cut if that is higher, ε₂ is capped by a curve of Tauc's form, (1 − cut/E)², which is scaled to meet the spectrum there, so that ε₂ falls to zero with no step. That shape is a choice. The index's standard error holds the cut and the cap still. A nearly gapless cell's index can be a fifth from the others'. In plain r²SCAN the mean gap of the cells is 0.78 eV at Γ, but 0.73 eV on the spectrum's mesh, so a gap at Γ can overstate a cell's band gap.", "check_against_measurements": "None of these values has been checked against measurements.", "density_g_per_cm3": {"mean": 3.712, "standard_error": 0.021, "cells": 4}, "youngs_modulus_gpa": null, "refractive_index": {"mean": 2.695, "standard_error": 0.035, "cells": 4}, "static_dielectric_constant": {"mean": 14.137, "standard_error": 1.702, "cells": 4}, "tauc_gap_ev": {"mean": 1.247, "standard_error": 0.072, "cells": 4}, "mean_coordination": {"mean": 2.55, "standard_error": 0.05, "cells": 4}, "mean_bond_length_angstrom": {"mean": 2.424, "standard_error": 0.008, "cells": 4}, "formation_energy_ev_per_atom": {"mean": -0.118, "standard_error": 0.011, "cells": 4}, "reuss_lower_bound_on_youngs_modulus_gpa": null, "neighbours": {"In": {"S": {"number": 4.212, "median_distance_angstrom": 2.529}, "Te": {"number": 0.231, "median_distance_angstrom": 2.909}}, "S": {"In": {"number": 0.83, "median_distance_angstrom": 2.529}, "S": {"number": 0.856, "median_distance_angstrom": 2.054}, "Te": {"number": 0.53, "median_distance_angstrom": 2.443}}, "Te": {"In": {"number": 0.143, "median_distance_angstrom": 2.909}, "S": {"number": 1.667, "median_distance_angstrom": 2.443}, "Te": {"number": 0.619, "median_distance_angstrom": 2.819}}}, "spectrum": {"note": "Near and below the gap it includes the defect states that so fast a quench leaves. There one cell's transition can dominate, and so coarse a mesh can exaggerate it. Points that those lowest transitions dominate are left out.", "photon_energy_ev": [0.2, 1.2, 1.7, 2.2, 2.7, 3.2, 3.7, 4.2], "epsilon_2": [0.0, 0.579, 1.365, 3.596, 5.452, 6.618, 7.245, 7.111]}, "each_cells_hse06_gap_between_levels_at_gamma_ev": [0.733, 1.101, 1.015, 1.755], "hse06_shift_of_the_spectrum_ev": 0.481, "each_cells_refractive_index": [2.788, 2.689, 2.625, 2.674], "notes_on_the_results": {"why_null": "Values of youngs_modulus_gpa and reuss_lower_bound_on_youngs_modulus_gpa that aren't known to be sound are left out.", "remarks": ["HSE06's highest filled and lowest empty levels at Γ may be a defect's.", "HSE06's shift is how much further apart it puts the six levels on each side of the gap, on average, than r²SCAN does.", "Tauc's line is fitted to the cells' mean r²SCAN spectrum of independent electrons, raised by HSE06's shift, where α is 100,000 to 400,000 cm⁻¹.", "The cells that have a spectrum have a mean density of 3.712 g/cm³.", "The index depends on the place and the shape of its cut. With a linear ramp from 0.2 eV below the cut to 0.2 eV above it, in place of the cap, it would be 2.726."]}, "run_times": ["melt and quench on a learned NEP in LAMMPS, and an anneal on PET-MAD-S 1.6, of which only 4 hot melts are used here, 6 runs (98 to 102 atoms): 1,458 to 1,749 s each on 4 vCPUs (AMD EPYC).", "r²SCAN+rVV10 dynamics in the DFT code, for one of a quench's four stages, 16 runs (98 to 102 atoms): 299 to 393 s each on one H100.", "r²SCAN+rVV10 relaxation, 4 runs (98 to 102 atoms): 118 to 247 s each on 8 vCPUs (AMD EPYC, Intel Xeon).", "r²SCAN optical spectrum and HSE06 levels in the DFT code, 4 runs (98 to 102 atoms): 72 to 222 s each on 16 vCPUs (AMD EPYC, Intel Xeon).", "r²SCAN+rVV10 elastic constants in the DFT code, with the ions' moves proposed by the learned potential PET-MAD-S 1.6, 4 runs (98 to 102 atoms): 264 to 325 s each on 16 vCPUs (AMD EPYC, Intel Xeon).", "r²SCAN response to a field in the DFT code, 4 runs (98 to 102 atoms): 17 to 20 s each on one H100.", "r²SCAN+rVV10 force constants in the DFT code, along moves proposed by the learned potential PET-MAD-S 1.6, 4 runs (98 to 102 atoms): 143 to 293 s each on 16 vCPUs (Intel Xeon)."]}